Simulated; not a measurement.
{"formula": "Zn3Al9S16", "space_group": "R3m", "property": "relaxed structure and formation energy", "method": {"name": "r²SCAN", "program": "dft", "known_error": "On compounds other than oxides and halides in our tests, it missed measured formation enthalpies by 0.06 eV per atom and volumes by 1.6% on average. Its competing phases and elements may have used any of our builds. Put on one zero, their energies agreed within 0.13 meV per atom in nine of ten, but about one magnetic run in fifty ended in another state."}, "notes": ["A learned potential took the relaxation's first steps, and DFT finished it. No distortion of lower symmetry was looked for, except any that an order of spins or orbitals brings, so the crystal may be unstable against one.", "The hull is built from a list of measured and predicted phases of these elements, in the same method. Most of those were relaxed by a learned potential and then loosely by DFT, which in a few left the potential's cell as it was.", "The states at the Fermi level are averaged over about 0.1 eV.", "A label such as Zn1 counts that element's sites, in the structure's order.", "The formation energy is relative to hcp Zn, fcc Al and orthorhombic S₈.", "Our list of phases has no other structure of this formula, so none was compared."], "structure": {"cell": {"a": 7.091, "c": 34.642}, "sites": [["Zn", "3a", 0, 0, 0], ["Zn", "3a", 0, 0, 0.125], ["Zn", "3a", 0, 0, 0.5003], ["Al", "3a", 0, 0, 0.3143], ["Al", "3a", 0, 0, 0.6242], ["Al", "3a", 0, 0, 0.8119], ["Al", "9b", 0.1642, 0.8358, 0.895], ["Al", "9b", 0.1651, 0.8349, 0.3961], ["S", "3a", 0, 0, 0.1929], ["S", "3a", 0, 0, 0.4332], ["S", "3a", 0, 0, 0.6902], ["S", "3a", 0, 0, 0.933], ["S", "9b", 0.1541, 0.8459, 0.7688], ["S", "9b", 0.1566, 0.8434, 0.2699], ["S", "9b", 0.1782, 0.8218, 0.0226], ["S", "9b", 0.1788, 0.8212, 0.5219]], "relaxed_in": "r²SCAN", "before_relaxation": {"source": "a guess, made by putting other elements into another crystal's structure, and relaxing or resizing it with learned potentials", "space_group": "R3m", "cell": {"a": 7.086, "c": 34.713}, "sites": [["Zn", "3a", 0, 0, 0], ["Zn", "3a", 0, 0, 0.1249], ["Zn", "3a", 0, 0, 0.5], ["Al", "3a", 0, 0, 0.3148], ["Al", "3a", 0, 0, 0.625], ["Al", "3a", 0, 0, 0.8116], ["Al", "9b", 0.1639, 0.8361, 0.8947], ["Al", "9b", 0.1649, 0.8351, 0.3963], ["S", "3a", 0, 0, 0.1929], ["S", "3a", 0, 0, 0.4332], ["S", "3a", 0, 0, 0.6905], ["S", "3a", 0, 0, 0.9329], ["S", "9b", 0.1544, 0.8456, 0.7688], ["S", "9b", 0.1565, 0.8435, 0.2698], ["S", "9b", 0.1783, 0.8217, 0.0226], ["S", "9b", 0.1787, 0.8213, 0.5219]]}}, "values": {"formation_energy_eV_per_atom": -1.168, "energy_above_hull_meV_per_atom": 31, "cohesive_energy_eV_per_atom": 4.17, "band_gap_eV": 0.0, "states_at_fermi_level_per_eV_per_atom": 0.11, "unenhanced_sommerfeld_coefficient_mJ_per_K2_per_mol_of_atoms": 0.26, "density_g_per_cm3": 3.14, "volume_Å3_per_atom": 17.96, "magnetic_order": "none", "dimensions_of_bonding": 3, "is_polar": true, "nearest_neighbours_Å": {"Al–S": 2.29, "Zn–S": 2.32}, "neighbours": {"Zn1, Zn2 and Zn3": "4 S at 2.32 to 2.35 Å [ZnS₄ tetrahedron]", "Al1, Al3, Al4 and Al5": "6 S at 2.39 to 2.47 Å [AlS₆ octahedron, angles 85 to 95°]", "Al2": "4 S at 2.29 Å [AlS₄ tetrahedron]", "S1, S2, S4, S5, S7 and S8": "1 Zn at 2.32 to 2.35 Å and 3 Al at 2.39 to 2.42 Å", "S3 and S6": "4 Al at 2.29 to 2.47 Å"}, "shortest_distances_of_other_pairs_Å": {"Al–Al": 3.48}, "lowest_mixture_of_other_formulas": [{"formula": "ZnAl2S4", "space_group": "Fd-3m", "share_of_atoms": 0.75, "formation_energy_eV_per_atom": -1.204, "structure_is_from": "the Materials Project"}, {"formula": "Al2S3", "space_group": "I4_1/amd", "share_of_atoms": 0.238, "formation_energy_eV_per_atom": -1.244, "structure_is_from": "the Materials Project"}, {"formula": "Al", "share_of_atoms": 0.012}], "energy_above_that_mixture_meV_per_atom": 31}, "notes_on_the_results": {"notes": ["Through its 4 S, each Zn shares corners with 12 Al. Through its 4 to 6 S, each Al shares edges with 0 to 6 Al, and corners with 0 to 6 Zn and 0 to 12 Al (Al–S–Al 122 to 123°).", "The relaxed crystal is itself among the listed phases, one built by analogy with a form of CdZn₃Al₈S₁₆.", "No lower state came from starting with parallel spins.", "Its Fermi level lies about 0.6 eV above a gap of about 2.7 eV, with 1 electron between them for every 28 atoms."]}, "run_times": {"relaxation_and_ground_state": ["The learned potential PET-MAD, first guess at the structure, which DFT may not use (28 atoms): 12 s on 4 vCPUs (Intel Xeon).", "r²SCAN single point, 2 runs (28 atoms): 16 s (64 k-points, light settings) and 27 s (25 k-points, spin-polarised) on 4 vCPUs (AMD EPYC).", "r²SCAN single point, 4 runs (28 atoms): from 10 s (64 k-points, spin-polarised, light settings) to 36 s (196 k-points, spin-polarised) on 16 vCPUs (AMD EPYC), summing to 74 s.", "r²SCAN relaxation (28 atoms, 108 k-points, 4 steps): 14 s on 16 vCPUs (AMD EPYC).", "r²SCAN single point with band energies (28 atoms, 108 k-points, bands at 68 k-points): 23 s on 16 vCPUs (AMD EPYC).", "Together these used 33 vCPU-minutes."]}}